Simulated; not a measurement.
{"formula": "FePt2", "space_group": "I4/mmm", "property": "magnetic ground state among collinear orders", "method": {"name": "r²SCAN", "program": "dft", "known_error": "On metals of V to Ni other than oxides and halides in our tests, it told rightly whether a magnet has a net moment or is an antiferromagnet in 82 of 96, made strong magnets' net moments 14% too large on average, and gave moments to 13 of 22 that have no magnetic order. Its competing phases and elements may have used any of our builds. Put on one zero, their energies agreed within 0.13 meV per atom in nine of ten, but about one magnetic run in fifty ended in another state."}, "notes": ["The moments are spins alone, and a site's is that within a sphere whose radius is about 0.4 of its atom's shortest bond.", "The values with spin–orbit coupling rest on a further run, with no atom moved and the spins started along c. All the others leave it out.", "Moments that are too large can reverse the polarisation's sign, as they do in iron.", "r²SCAN puts the magnetic metals Cr, Fe and Co too low in energy beside many of their compounds, so one that has been made can seem unstable, most of all where that element is among its competing phases.", "In our tests r²SCAN made most magnetic metals' net moments too large, a few by over half. A weak moment can be several times too large, and even a large one may not be real."], "caution": "Some of these results are doubtful; see the notes after them.", "structure": {"cell": {"a": 2.748, "c": 11.419}, "sites": [["Fe", "2a", 0, 0, 0], ["Pt", "4e", 0, 0, 0.3425]], "relaxed_in": "r²SCAN", "starting_structure": "a calculated one from the Alexandria database"}, "values": {"magnetic_order": "ferromagnetic", "kind_of_order_is_decided_in_this_method": true, "net_moment_μB_per_formula_unit": 3.88, "magnetisation_T": 1.05, "site_moments_μB": {"Fe": 3.34, "Pt": 0.33}, "spin_polarisation_at_fermi_level_percent": -41, "with_spin_orbit": {"sizes_of_spin_moments_μB": {"Fe": 3.33, "Pt": 0.32}, "net_spin_moment_μB_per_formula_unit": 3.86}, "without_it_on_the_same_k_points": {"sizes_of_spin_moments_μB": {"Fe": 3.35, "Pt": 0.33}, "net_spin_moment_μB_per_formula_unit": 3.91}, "list_of_orders": [{"order": "parallel spins", "energy_meV_per_magnetic_atom": 0}, {"order": "spins opposed in none of the Fe–Fe pairs at 2.75 Å and all at 6.03 Å", "energy_meV_per_magnetic_atom": 15.1}, {"order": "spins opposed in 1/4 of the Fe–Fe pairs at 2.75 Å and 1/4 at 6.03 Å, with much smaller moments on some of the Pt", "energy_meV_per_magnetic_atom": 70}, {"order": "spins opposed in all of the Fe–Fe pairs at 2.75 Å and half at 6.03 Å, with much smaller moments on Pt", "energy_meV_per_magnetic_atom": 114}]}, "ground_state": {"method": "r²SCAN", "program": "dft", "energy_above_hull_meV_per_atom": 4}, "notes_on_the_results": {"notes": ["By their coarse meshes of k-points, the list's energies can be several meV off.", "The polarisation is averaged over about 0.1 eV, and is negative since it favours the minority spin.", "The crystal's relaxation began in space group C2/m with 6 atoms in the primitive cell, and ended within 0.03 Å of the higher symmetry of space group I4/mmm.", "This is the lowest state found from 33 collinear starts. The list's distances and energies, per Fe, are from rougher runs with fewer k-points, on one structure close to the final one. The list leaves out further states, from +119 up.", "Parallel spins gain 269 meV per Fe by a distortion that changes the crystal's symmetry, to which an opposed order led."]}}